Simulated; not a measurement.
{"series": "A free film of a compound in the phase antipolar orthorhombic (Pbca) with (001) faces, 6 layers of cations thick, at -3% biaxial strain, bare", "what_changes": "the compound", "about": "These values are gathered from the members' own records, and the series may have further members that aren't given here. A pair of members is compared in the methods that have both. The methods disagree on it if two put it in opposite orders, each by more than any stated margin, and it's otherwise too close to tell if one is within that margin. Signs are counted likewise. A percentage is null where the mean size is within the margin. Agreement between methods doesn't show that they're right.", "quantities": [{"quantity": "the mean surface energy of its two faces, in J/m²", "methods_and_checks": ["Single points, in VASP unless another code is named, on r²SCAN+rVV10 structures that the learned potential PET-MAD searched, at 0 K with static nuclei. One-shot HSE06 is HSE06's energy and levels on r²SCAN+rVV10's orbitals, without self-consistency. r²SCAN+rVV10's bare surface energies, as means over Wulff shapes, against 17 measured on oxides, nearly all by calorimetry on powders: 28% off on average (our mark is 25%), and 7 are too large in size; the changes between them are 79% off (mark 50%), and 37 of 49 go the right way. This missed our marks. The measurements disagree too: monoclinic ZrO2 has 3.45 J/m² by its heat of solution (Radha et al., 2009), and 1.93 by that of adsorbing water (Drazin and Castro, 2015). r²SCAN+rVV10's shifts of the outer atoms, against 18 from diffraction on TiO2, Al2O3, MgO and ZnO: 64% off on average (our mark is 40%), and 12 are too large in size; 16 of 18 have the right sign. This missed our marks. A search with twice the effort, from another seed, found a lower form, by over 0.02 J/m², in 0 of 40 bare films that keep their phase. The largest gain was 0.00 J/m², or 0% of their mean surface energy. The records give the forms so found, but a film with no such start may have missed as much."], "members": [{"member": "HfO2", "note": "A film that we count as having left this phase is 0.12 J/m² lower in r²SCAN+rVV10. Any faces with which it leaves its phase are passed over, so its faces needn't be those that it has at other thicknesses.", "r²SCAN+rVV10": 2.248, "r²SCAN": 1.972, "PBEsol": 1.853, "LDA": 2.13, "one-shot HSE06": 1.833}, {"member": "ZrO2", "note": "A film that we count as having left this phase is 0.14 J/m² lower in r²SCAN+rVV10. Any faces with which it leaves its phase are passed over, so its faces needn't be those that it has at other thicknesses.", "r²SCAN+rVV10": 2.015, "r²SCAN": 1.763, "PBEsol": 1.677, "LDA": 1.949, "one-shot HSE06": 1.673}, {"member": "Hf0.5Zr0.5O2", "note": "A film that we count as having left this phase is 0.13 J/m² lower in r²SCAN+rVV10. Any faces with which it leaves its phase are passed over, so its faces needn't be those that it has at other thicknesses.", "r²SCAN+rVV10": 2.124, "r²SCAN": 1.86, "PBEsol": 1.761, "LDA": 2.035, "one-shot HSE06": 1.749}], "agreement": {"margin": 0.02, "all methods": {"on_each_member's_sign": {"agree": 3, "disagree": 0}, "on_each_pair's_order": {"agree": 3, "disagree": 0}}, "r²SCAN against r²SCAN+rVV10": {"on_each_member's_sign": {"agree": 3, "disagree": 0}, "on_each_pair's_order": {"agree": 3, "disagree": 0}, "mean_difference": -0.264, "mean_absolute_difference_as_percent_of_the_mean_size": 12.4, "mean_absolute_difference_in_changes_between_members_as_percent_of_their_mean_size": 10.3}, "PBEsol against r²SCAN+rVV10": {"on_each_member's_sign": {"agree": 3, "disagree": 0}, "on_each_pair's_order": {"agree": 3, "disagree": 0}, "mean_difference": -0.365, "mean_absolute_difference_as_percent_of_the_mean_size": 17.2, "mean_absolute_difference_in_changes_between_members_as_percent_of_their_mean_size": 24.5}, "LDA against r²SCAN+rVV10": {"on_each_member's_sign": {"agree": 3, "disagree": 0}, "on_each_pair's_order": {"agree": 3, "disagree": 0}, "mean_difference": -0.091, "mean_absolute_difference_as_percent_of_the_mean_size": 4.3, "mean_absolute_difference_in_changes_between_members_as_percent_of_their_mean_size": 22.3}, "one-shot HSE06 against r²SCAN+rVV10": {"on_each_member's_sign": {"agree": 3, "disagree": 0}, "on_each_pair's_order": {"agree": 3, "disagree": 0}, "mean_difference": -0.377, "mean_absolute_difference_as_percent_of_the_mean_size": 17.7, "mean_absolute_difference_in_changes_between_members_as_percent_of_their_mean_size": 31.3}}}, {"quantity": "the film's energy over the compound's usual crystal, in meV per cation", "methods_and_checks": ["Single points, in VASP unless another code is named, on r²SCAN+rVV10 structures that the learned potential PET-MAD searched, at 0 K with static nuclei. One-shot HSE06 is HSE06's energy and levels on r²SCAN+rVV10's orbitals, without self-consistency. r²SCAN+rVV10's bare surface energies, as means over Wulff shapes, against 17 measured on oxides, nearly all by calorimetry on powders: 28% off on average (our mark is 25%), and 7 are too large in size; the changes between them are 79% off (mark 50%), and 37 of 49 go the right way. This missed our marks. The measurements disagree too: monoclinic ZrO2 has 3.45 J/m² by its heat of solution (Radha et al., 2009), and 1.93 by that of adsorbing water (Drazin and Castro, 2015). r²SCAN+rVV10's shifts of the outer atoms, against 18 from diffraction on TiO2, Al2O3, MgO and ZnO: 64% off on average (our mark is 40%), and 12 are too large in size; 16 of 18 have the right sign. This missed our marks. A search with twice the effort, from another seed, found a lower form, by over 0.02 J/m², in 0 of 40 bare films that keep their phase. The largest gain was 0.00 J/m², or 0% of their mean surface energy. The records give the forms so found, but a film with no such start may have missed as much."], "members": [{"member": "HfO2", "note": "A film that we count as having left this phase is 0.12 J/m² lower in r²SCAN+rVV10. Any faces with which it leaves its phase are passed over, so its faces needn't be those that it has at other thicknesses.", "r²SCAN+rVV10": 696.8, "r²SCAN": 660.1, "PBEsol": 610.5, "LDA": 623.9, "one-shot HSE06": 627.1}, {"member": "ZrO2", "note": "A film that we count as having left this phase is 0.14 J/m² lower in r²SCAN+rVV10. Any faces with which it leaves its phase are passed over, so its faces needn't be those that it has at other thicknesses.", "r²SCAN+rVV10": 637.6, "r²SCAN": 602.5, "PBEsol": 551.4, "LDA": 569.2, "one-shot HSE06": 573.5}, {"member": "Hf0.5Zr0.5O2", "note": "A film that we count as having left this phase is 0.13 J/m² lower in r²SCAN+rVV10. Any faces with which it leaves its phase are passed over, so its faces needn't be those that it has at other thicknesses.", "r²SCAN+rVV10": 664.9, "r²SCAN": 629.0, "PBEsol": 579.4, "LDA": 594.9, "one-shot HSE06": 598.4}], "agreement": {"margin": 3.0, "all methods": {"on_each_member's_sign": {"agree": 3, "disagree": 0}, "on_each_pair's_order": {"agree": 3, "disagree": 0}}, "r²SCAN against r²SCAN+rVV10": {"on_each_member's_sign": {"agree": 3, "disagree": 0}, "on_each_pair's_order": {"agree": 3, "disagree": 0}, "mean_difference": -35.9, "mean_absolute_difference_as_percent_of_the_mean_size": 5.4, "mean_absolute_difference_in_changes_between_members_as_percent_of_their_mean_size": 2.7}, "PBEsol against r²SCAN+rVV10": {"on_each_member's_sign": {"agree": 3, "disagree": 0}, "on_each_pair's_order": {"agree": 3, "disagree": 0}, "mean_difference": -86.0, "mean_absolute_difference_as_percent_of_the_mean_size": 12.9, "mean_absolute_difference_in_changes_between_members_as_percent_of_their_mean_size": 1.4}, "LDA against r²SCAN+rVV10": {"on_each_member's_sign": {"agree": 3, "disagree": 0}, "on_each_pair's_order": {"agree": 3, "disagree": 0}, "mean_difference": -70.4, "mean_absolute_difference_as_percent_of_the_mean_size": 10.6, "mean_absolute_difference_in_changes_between_members_as_percent_of_their_mean_size": 7.6}, "one-shot HSE06 against r²SCAN+rVV10": {"on_each_member's_sign": {"agree": 3, "disagree": 0}, "on_each_pair's_order": {"agree": 3, "disagree": 0}, "mean_difference": -66.8, "mean_absolute_difference_as_percent_of_the_mean_size": 10.0, "mean_absolute_difference_in_changes_between_members_as_percent_of_their_mean_size": 9.5}}}, {"quantity": "the film's gap, in eV", "methods_and_checks": ["Single points, in VASP unless another code is named, on r²SCAN+rVV10 structures that the learned potential PET-MAD searched, at 0 K with static nuclei. One-shot HSE06 is HSE06's energy and levels on r²SCAN+rVV10's orbitals, without self-consistency. The crystals' ionisation energies in HSE06, one-shot or self-consistent, against 9 from photoemission on oxides and GaN: 7% off on average (our mark is 10%), and 3 are too large in size; the changes between them are 71% off (mark 50%), and 24 of 27 go the right way. This missed our marks. A search with twice the effort, from another seed, found a lower form, by over 0.02 J/m², in 0 of 40 bare films that keep their phase. The largest gain was 0.00 J/m², or 0% of their mean surface energy. The records give the forms so found, but a film with no such start may have missed as much. One-shot gaps are wider than self-consistent ones by 10% in TiO2, 32% in CeO2, and within 5% of them in our other compounds that had both."], "members": [{"member": "HfO2", "note": "A film that we count as having left this phase is 0.12 J/m² lower in r²SCAN+rVV10. Any faces with which it leaves its phase are passed over, so its faces needn't be those that it has at other thicknesses.", "r²SCAN+rVV10": 3.81, "one-shot HSE06": 4.91}, {"member": "ZrO2", "note": "A film that we count as having left this phase is 0.14 J/m² lower in r²SCAN+rVV10. Any faces with which it leaves its phase are passed over, so its faces needn't be those that it has at other thicknesses.", "r²SCAN+rVV10": 3.72, "one-shot HSE06": 4.94}, {"member": "Hf0.5Zr0.5O2", "note": "A film that we count as having left this phase is 0.13 J/m² lower in r²SCAN+rVV10. Any faces with which it leaves its phase are passed over, so its faces needn't be those that it has at other thicknesses.", "r²SCAN+rVV10": 3.83, "one-shot HSE06": 4.94}], "agreement": {"margin": 0.05, "one-shot HSE06 against r²SCAN+rVV10": {"on_each_member's_sign": {"agree": 3, "disagree": 0}, "on_each_pair's_order": {"agree": 0, "disagree": 0, "too_close_to_tell": 3}, "mean_difference": 1.14, "mean_absolute_difference_as_percent_of_the_mean_size": 30.2, "mean_absolute_difference_in_changes_between_members_as_percent_of_their_mean_size": 109.1}}}, {"quantity": "the crystal's ionisation energy through the film's faces, as their mean, in eV", "methods_and_checks": ["Single points, in VASP unless another code is named, on r²SCAN+rVV10 structures that the learned potential PET-MAD searched, at 0 K with static nuclei. One-shot HSE06 is HSE06's energy and levels on r²SCAN+rVV10's orbitals, without self-consistency. The crystals' ionisation energies in HSE06, one-shot or self-consistent, against 9 from photoemission on oxides and GaN: 7% off on average (our mark is 10%), and 3 are too large in size; the changes between them are 71% off (mark 50%), and 24 of 27 go the right way. This missed our marks. A search with twice the effort, from another seed, found a lower form, by over 0.02 J/m², in 0 of 40 bare films that keep their phase. The largest gain was 0.00 J/m², or 0% of their mean surface energy. The records give the forms so found, but a film with no such start may have missed as much. One-shot gaps are wider than self-consistent ones by 10% in TiO2, 32% in CeO2, and within 5% of them in our other compounds that had both."], "members": [{"member": "HfO2", "note": "A film that we count as having left this phase is 0.12 J/m² lower in r²SCAN+rVV10. Any faces with which it leaves its phase are passed over, so its faces needn't be those that it has at other thicknesses.", "r²SCAN+rVV10": 7.34, "one-shot HSE06": 8.11}, {"member": "ZrO2", "note": "A film that we count as having left this phase is 0.14 J/m² lower in r²SCAN+rVV10. Any faces with which it leaves its phase are passed over, so its faces needn't be those that it has at other thicknesses.", "r²SCAN+rVV10": 7.08, "one-shot HSE06": 7.85}, {"member": "Hf0.5Zr0.5O2", "note": "A film that we count as having left this phase is 0.13 J/m² lower in r²SCAN+rVV10. Any faces with which it leaves its phase are passed over, so its faces needn't be those that it has at other thicknesses.", "r²SCAN+rVV10": 7.19, "one-shot HSE06": 7.96}], "agreement": {"margin": 0.05, "one-shot HSE06 against r²SCAN+rVV10": {"on_each_member's_sign": {"agree": 3, "disagree": 0}, "on_each_pair's_order": {"agree": 3, "disagree": 0}, "mean_difference": 0.77, "mean_absolute_difference_as_percent_of_the_mean_size": 10.7, "mean_absolute_difference_in_changes_between_members_as_percent_of_their_mean_size": 0.0}}}, {"quantity": "the mean surface stress, in N/m", "methods_and_checks": ["Single points, in VASP unless another code is named, on r²SCAN+rVV10 structures that the learned potential PET-MAD searched, at 0 K with static nuclei. One-shot HSE06 is HSE06's energy and levels on r²SCAN+rVV10's orbitals, without self-consistency. It hasn't been checked against measurements. A search with twice the effort, from another seed, found a lower form, by over 0.02 J/m², in 0 of 40 bare films that keep their phase. The largest gain was 0.00 J/m², or 0% of their mean surface energy. The records give the forms so found, but a film with no such start may have missed as much."], "members": [{"member": "HfO2", "note": "A film that we count as having left this phase is 0.12 J/m² lower in r²SCAN+rVV10. Any faces with which it leaves its phase are passed over, so its faces needn't be those that it has at other thicknesses.", "r²SCAN+rVV10": 3.81}, {"member": "ZrO2", "note": "A film that we count as having left this phase is 0.14 J/m² lower in r²SCAN+rVV10. Any faces with which it leaves its phase are passed over, so its faces needn't be those that it has at other thicknesses.", "r²SCAN+rVV10": 3.36}, {"member": "Hf0.5Zr0.5O2", "note": "A film that we count as having left this phase is 0.13 J/m² lower in r²SCAN+rVV10. Any faces with which it leaves its phase are passed over, so its faces needn't be those that it has at other thicknesses.", "r²SCAN+rVV10": 3.59}]}]}